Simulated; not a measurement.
{"formula": "AgTaO3", "space_group": "R3c", "property": "Seebeck coefficient against doping and temperature", "of": {"carriers": "electrons"}, "method": {"name": "Boltzmann equation at a constant relaxation time, on HSE06's bands with spin–orbit coupling, as our own script fitted them to its levels and r²SCAN's", "program": "The DFT code and BoltzTraP2 26.3.1", "known_error": "In our only tests with gaps over 1 eV in r²SCAN, on three oxides and TiCoSb, whose gaps reach 2.2 eV, it fell short of all 14 measured coefficients, typically by a third."}, "notes": ["BoltzTraP2 interpolated the bands from 413 k-points that symmetry leaves distinct, and misses further points near the edges by about 1 meV.", "Each mass is that of one parabolic band with as many electrons and the same conductivity or Seebeck coefficient.", "The values without an axis are for grains of all orientations side by side.", "While one sign of carrier conducts, the coefficient depends on how the relaxation time changes with energy, and not on its length. The second set of values has scattering in proportion to the density of states, which in doped crystals missed measurements by more, nearly always falling short, and sometimes had the wrong sign.", "The highest power factor is sought among the dopings of 10¹⁷ to 10²¹ per cm³ that give the coefficient the carriers' own sign, and leave the Fermi level within 0.5 eV of the gap.", "Doping only moves the Fermi level in the static crystal's bands, which is crude at 10²¹ per cm³. Phonon drag and polarons are left out, and whether the crystal can be so doped or so heated isn't calculated.", "The remaining notes are on the crystal's structure and ground state.", "The crystal's structure is within 0.1 Å of space group R-3c.", "r²SCAN puts Cu's and Ag's filled d levels too high, so such a compound's gap is typically 0.8 to 1.5 eV too narrow, and can close."], "values": {"net_doping_per_cm3": [1e+18, 1e+19, 1e+20, 1e+21], "seebeck_coefficient_microvolt_per_K": {"300 K": [-594, -397, -211, -70], "600 K": [-691, -493, -298, -118], "900 K": [-737, -538, -341, -151]}, "seebeck_coefficient_with_scattering_by_density_of_states_microvolt_per_K": {"300 K": [-520, -324, -145, -60], "600 K": [-635, -437, -248, -102], "900 K": [-698, -500, -306, -134]}, "seebeck_coefficient_by_axis_microvolt_per_K": {"a": {"300 K": [-594, -397, -212, -70], "600 K": [-691, -493, -298, -118], "900 K": [-737, -539, -341, -151]}, "c": {"300 K": [-593, -396, -211, -70], "600 K": [-691, -492, -297, -118], "900 K": [-736, -538, -341, -151]}}, "conductivity_over_relaxation_time_1e18_per_ohm_m_s": {"300 K": [0.055, 0.55, 5.4, 49], "600 K": [0.051, 0.51, 5.1, 48], "900 K": [0.049, 0.49, 4.8, 46]}, "conductivity_over_relaxation_time_by_axis_1e18_per_ohm_m_s": {"a": {"300 K": [0.054, 0.53, 5.3, 48], "600 K": [0.05, 0.5, 4.9, 46], "900 K": [0.047, 0.47, 4.7, 45]}, "c": {"300 K": [0.059, 0.59, 5.8, 52], "600 K": [0.055, 0.55, 5.4, 51], "900 K": [0.052, 0.52, 5.2, 49]}}, "fermi_level_above_the_conduction_band_bottom_eV": {"300 K": [-0.11, -0.05, 0.02, 0.15], "600 K": [-0.28, -0.16, -0.04, 0.14], "900 K": [-0.47, -0.29, -0.11, 0.12]}, "conductivity_mass_in_electron_masses": {"300 K": [0.51, 0.51, 0.52, 0.57], "600 K": [0.55, 0.55, 0.55, 0.59], "900 K": [0.58, 0.58, 0.58, 0.61]}, "seebeck_mass_in_electron_masses": {"300 K": [2.2, 2.2, 2.3, 2.4], "600 K": [2.3, 2.3, 2.3, 2.2], "900 K": [2.2, 2.2, 2.2, 2.1]}, "highest_power_factor_over_relaxation_time_1e10_W_per_m_K2_s": {"300 K": 31, "600 K": 71, "900 K": 110}, "doping_at_that_power_factor_per_cm3": {"300 K": 4e+20, "600 K": 6e+20, "900 K": 8e+20}, "seebeck_coefficient_at_that_power_factor_microvolt_per_K": {"300 K": -122, "600 K": -158, "900 K": -166}, "gap_of_these_bands_eV": 3.4}, "structure": {"cell": {"a": 5.522, "c": 13.766}, "sites": [["Ag", "6a", 0, 0, 0], ["Ta", "6a", 0, 0, 0.2511], ["O", "18b", -0.0006, 0.4417, 0.4982]], "relaxed_in": "r²SCAN", "starting_structure": "a measured one from the Crystallography Open Database"}, "ground_state": {"method": "r²SCAN", "program": "dft", "energy_above_hull_meV_per_atom": 0, "magnetic_order": "none"}, "notes_on_the_results": {"notes": ["The bands are r²SCAN's, corrected by a fit to HSE06's own levels at 51 k-points. Near the edges the fit misses a point that is left out of it by about 3 meV, on average.", "The bands have a gap of 3.40 eV, against a gap of 2.28 eV in r²SCAN with spin–orbit coupling.", "Within 0.3 eV of their bottom, the conduction bands have minima at the zone-boundary point k = (0, 0.5, 1) (3 valleys) and at Γ (one valley, shared by 2 bands, 0.04 eV higher). Here k is in the reciprocal axes of the conventional cell. Valleys with a barrier of under 15 meV between them count as one."]}, "run_times": {"this_property": ["r²SCAN+SOC single point with band energies, 5 runs (10 atoms, 4×4×4 k-mesh): from 12 s (bands at 44 k-points) to 23 s (bands at 92 k-points) on 16 vCPUs, summing to 92 s.", "r²SCAN+SOC single point with band energies, 3 runs (10 atoms, 4×4×4 k-mesh): from 8 s (bands at 5 k-points) to 22 s (bands at 20 k-points) on 4 vCPUs, summing to 46 s.", "Gaussian-process model of a hybrid's correction to the bands, 3 runs: 3 to 6 s each on 4 vCPUs (Intel Xeon), summing to 13 s.", "HSE06+SOC single point with band energies, 2 runs (10 atoms, 3×3×3 k-mesh, light settings): 2.5 min (bands at 25 k-points) and 2.8 min (bands at 20 k-points) on 16 vCPUs.", "BoltzTraP2, band interpolation and Boltzmann transport (10 atoms, 24 bands, 413 irreducible k-points): 17 s on 4 vCPUs (Intel Xeon).", "BoltzTraP2, band interpolation and search for valleys (10 atoms, 24 bands, 413 irreducible k-points): 6 s on 4 vCPUs (Intel Xeon).", "Together these used 1.9 vCPU-hours."]}}